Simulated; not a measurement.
{"formula": "Ba5Sr7", "space_group": "Pmm2", "property": "Bader charges", "method": {"name": "r²SCAN, with Bader's analysis of the density", "program": "our DFT code", "known_error": "In our tests on over 100 crystals, our DFT code's and VASP's mean charges of an element differed by 0.01 e in the median, and by about 0.3 e at most, in perchlorates, where our DFT code's match a calculation with all the electrons."}, "notes": ["Sites are numbered by element in the order of the structure's list, and are given only where an element's atoms differ by 0.05 e or more.", "A Bader charge is not an oxidation state: in a salt it's usually smaller, and in an alloy it also counts how the atoms share the space.", "Our own script averages the atoms' charges, and gives any maximum of the density on a bond between two like atoms of a non-metal or metalloid to those atoms.", "Electrons between the atoms, as in an electride, count as an atom's unless the density has a maximum there."], "caution": "The crystal's structure or ground state is in some doubt; see the notes after the results.", "values": {"mean_charges_e": {"Ba": 0.28, "Sr": -0.11}, "charges_of_unlike_sites_e": {"Ba1": 0.36, "Ba2": 0.28, "Ba3": 0.24, "Sr1": -0.24, "Sr2": -0.14, "Sr3": -0.34, "Sr4": -0.06, "Sr5": 0.03}, "mean_basin_volumes_Å3": {"Ba": 57.6, "Sr": 62.4}, "electrons_outside_the_atoms_per_formula_unit": 0.62}, "structure": {"cell": {"a": 4.382, "b": 13.242, "c": 12.746}, "sites": [["Ba", "1a", 0, 0, 0], ["Ba", "2g", 0, 0.3374, 0.4869], ["Ba", "2h", 0.5, 0.1652, 0.7393], ["Sr", "1a", 0, 0, 0.4799], ["Sr", "1d", 0.5, 0.5, 0.2309], ["Sr", "1d", 0.5, 0.5, 0.75], ["Sr", "2g", 0, 0.3351, 0.9935], ["Sr", "2h", 0.5, 0.1703, 0.2415]], "relaxed_in": "r²SCAN", "starting_structure": "a calculated one from the Alexandria database"}, "ground_state": {"method": "r²SCAN", "program": "our DFT code", "energy_above_hull_meV_per_atom": 2, "magnetic_order": "antiferromagnetic", "kind_of_order_is_decided_in_this_method": false}, "notes_on_the_results": {"notes": ["The density has maxima away from the nuclei, whose 0.62 electrons per formula unit belong to no atom.", "The basins leave out 2% of the cell, where the density is under 0.001 electrons per bohr³ or belongs to no atom.", "The remaining notes are on the crystal's structure and ground state.", "Only some starts reach its moments, and DFT often gives such a metal moments that the real one lacks, so this one's may not be real.", "In the search of magnetic orders, one start lost its moments as it relaxed, and ended about 11 meV per atom below the ground state that is given, in another structure. So the crystal has a lower form."]}, "run_times": {"this_property": ["Our DFT code, r²SCAN single point with Bader charges (24 atoms, 84 k-points, spin-polarised): 40 min on 16 vCPUs (AMD EPYC)."]}}